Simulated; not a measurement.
{"formula": "CaFePN", "space_group": "P4/nmm", "property": "surface energy and work function", "of": {"face": "(1 0 0)", "termination": "CaFePN, with CaFePN at 1.80 Å beneath it as cut"}, "method": {"name": "r²SCAN on a slab", "program": "dft", "known_error": "In our r²SCAN tests on four faces of Fe and Ni, work functions were 0.25 to 1.0 eV too low, and Fe's mean surface energy matched measurement; other magnets' are untested."}, "notes": ["The slab was started in the crystal's magnetic order, and no other was tried at the face.", "The surface stress is rough: in our test on one face of a metal, it went from 0.8 to 1.9 N/m with the mesh and the thickness.", "The moments are sizes, for each element's outermost atoms, however deep those lie. Each is within a sphere whose radius is about 0.4 of its atom's shortest bond, so a change in that bond at the face changes the value by that alone.", "The cut breaks 13.4 Ca–N (2.54 Å), 13.4 Ca–P (3.01 Å), 6.7 Fe–Fe (2.54 Å) and 6.7 Fe–P (2.24 Å) bonds per nm², for the two new faces together.", "The slab is bare and stoichiometric. A learned potential (PET-OMat) chose its cut and starting positions, from which r²SCAN relaxed it. A reconstruction may have been missed, and no other thickness was tried.", "The remaining notes are on the crystal's structure and ground state.", "In square sheets of Fe in tetrahedra, r²SCAN gives moments that are too large, and often a gap. Real crystals with such sheets are mostly metals, with smaller moments or, as in FeSe and LiFeAs, no magnetic order.", "r²SCAN can give a metal moments that are too large, or that the real one lacks, and can choose the wrong order."], "caution": "Some of these results are doubtful; see the notes after them.", "values": {"surface_energy_J_per_m2": 1.66, "work_function_eV": 3.34, "tensile_surface_stress_averaged_over_directions_N_per_m": -0.2, "outer_atoms_move_out_from_slab_middle_A": {"Ca": -0.13, "Fe": -0.16, "P": 0.08, "N": -0.14}, "moment_within_spheres_of_topmost_atoms_μB": {"Fe": 2.13}, "their_moment_within_spheres_in_the_crystal_μB": {"Fe": 1.55}}, "structure": {"origin_choice": 2, "cell": {"a": 3.599, "c": 8.303}, "sites": [["Ca", "2c", 0.25, 0.25, 0.3544], ["Fe", "2a", 0.75, 0.25, 0], ["P", "2c", 0.25, 0.25, 0.8393], ["N", "2c", 0.25, 0.25, 0.6414]], "relaxed_in": "r²SCAN", "starting_structure": "a guess, made by putting other elements into another crystal's structure, and relaxing or resizing it with learned potentials", "slab": {"atoms": 24, "thickness_A": 10.8, "surface_cell": {"a": 3.6, "b": 8.3, "gamma": 90.0}}}, "ground_state": {"method": "r²SCAN", "program": "dft", "energy_above_hull_meV_per_atom": 0, "magnetic_order": "ferromagnetic", "kind_of_order_is_decided_in_this_method": false}, "notes_on_the_results": {"notes": ["Those differ slightly, which adds to the error of any difference between the runs, and can by itself fail a check.", "The remaining notes are on the crystal's structure and ground state.", "The magnetic order is undecided, since the lowest states are too close to rank with confidence."]}, "run_times": {"this_property": ["The learned potential PET-OMat, first guess at the structure, which DFT may not use (8 atoms): 11 s on 4 vCPUs (Intel Xeon).", "The learned potential PET-OMat, screening and relaxations of candidate slabs, 3 runs (at most 96 atoms): from 35 s (1 face) to 4.0 min (13 faces) on 16 vCPUs (AMD EPYC), summing to 5.5 min.", "r²SCAN relaxation in a fixed cell, 3 runs (spin-polarised, cell with vacuum): from 32 s (16 atoms, 121 k-points, 5 steps) to 1.9 min (32 atoms, 44 k-points, 5 steps) on 16 vCPUs (Intel Xeon), summing to 4.0 min.", "r²SCAN single point, 7 runs (spin-polarised): from 32 s (8 atoms, 2,048 k-points) to 3.4 min (32 atoms, 96 k-points, cell with vacuum) on 16 vCPUs (Intel Xeon), summing to 10 min.", "r²SCAN relaxation in a fixed cell (32 atoms, 44 k-points, spin-polarised, cell with vacuum, 7 steps): 20 min on 16 vCPUs (Intel Xeon).", "Together these used 11 vCPU-hours.", "These runs were for 4 cuts of its faces together."]}}